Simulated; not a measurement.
{"formula": "C2H7O8P2Yb", "space_group": "P-1", "property": "orbital make-up of the electronic states", "method": {"name": "r²SCAN+rVV10, with Löwdin's projections of the states", "program": "our DFT code", "known_error": "In our tests on 61 crystals, our DFT code and VASP agreed within 0.05 eV on a centre and 1 point on a share nine times in ten, but another choice of orbitals often changes a share by 10 to 60% of itself, and typically moves a centre by 0.1 eV, or by 0.3 for an early metal's d and 0.7 for a metal's p."}, "notes": ["Our DFT code projects the states on free atoms' orbitals, made orthogonal by Löwdin's method, and our own script averages over energy, so counts and shares are approximate.", "A shell's centre is the mean energy of the middle 80% of its filled states, over all its element's atoms, and its marks are the means around their 10% and 90% points. Its count includes its share of the bonds, so a formally empty shell has one too.", "What a shell has below the lowest energy that is counted, as in the 2s bands of N, O and F, is left out, so its count can be short.", "Energies are from the valence-band top, and states are counted down to −12 eV. A shell may have gaps between its marks, so its centre is a mean and needn't be a level. Weight in a distant band can pull a mark far out, and the centre too.", "The shares of the highest filled and the lowest empty state are means over any states that are degenerate with them. Those within 0.3 eV can differ, since a flatter band nearby can outweigh that state.", "The rest of the states lies in shells that aren't named, such as most elements' outer s, or in no orbital, as between the atoms. Most metals' empty p shells aren't projected on, so their neighbours' counts and shares take in part of that weight.", "The d shell of Yb is wide enough to take in part of the neighbours' states, so its weight in the filled states can be too high.", "These states are calculated without spin–orbit coupling, which would split Yb 4f.", "The remaining notes are on the crystal's structure and ground state.", "r²SCAN binds trivalent Yb too weakly, by about 0.6 eV for each Yb atom beyond its usual error, and divalent YbCl₂ by 0.4, in our tests against measurement. It also puts Yb's filled 4f levels too high, which narrows the gap of a compound of divalent Yb or closes it.", "Beside the open 4f shell of trivalent Ce, Eu or Yb, the gap in r²SCAN+rVV10 usually opens at the 4f levels, and was 4 to 8 times too narrow in our tests on five oxides.", "r²SCAN+rVV10 can choose the wrong magnetic order, or give one to a crystal that really has none."], "caution": "The crystal's structure or ground state is in some doubt; see the notes after the results.", "values": {"filled_shells": {"Yb 5d": {"electrons_per_atom": 1.2, "centre_eV": -3.88, "lower_mark_eV": -6.8, "upper_mark_eV": -1.5}, "Yb 4f": {"electrons_per_atom": 13.0, "centre_eV": -1.5, "lower_mark_eV": -2.6, "upper_mark_eV": -0.5}, "H 1s": {"electrons_per_atom": 0.5, "centre_eV": -5.72, "lower_mark_eV": -9.9, "upper_mark_eV": -2.4}, "C 2p": {"electrons_per_atom": 3.1, "centre_eV": -4.29, "lower_mark_eV": -8.3, "upper_mark_eV": -1.1}, "P 3p": {"electrons_per_atom": 1.3, "centre_eV": -5.55, "lower_mark_eV": -8.7, "upper_mark_eV": -2.4}, "O 2p": {"electrons_per_atom": 5.0, "centre_eV": -3.43, "lower_mark_eV": -7.4, "upper_mark_eV": -1.1}}, "shares_within_0.3_eV_of_the_valence_band_top_percent": {"O 2p": 62, "C 2p": 15, "Yb 4f": 12, "P 3p": 3, "H 1s": 2, "Yb 5d": 1, "the rest": 6}, "shares_within_0.3_eV_of_the_conduction_band_bottom_percent": {"Yb 4f": 93, "O 2p": 5, "the rest": 1}, "shares_of_the_highest_filled_state_percent": {"O 2p": 59, "C 2p": 16, "Yb 4f": 15, "P 3p": 2, "H 1s": 2, "Yb 5d": 1, "the rest": 5}, "shares_of_the_lowest_empty_state_percent": {"Yb 4f": 95, "O 2p": 4, "the rest": 1}, "other_spins_edge_below_the_valence_band_top_eV": 0.01, "other_spins_edge_above_the_conduction_band_bottom_eV": 4.88, "top_and_bottom_have_opposite_spins": false}, "structure": {"cell": {"a": 5.451, "b": 6.914, "c": 11.367, "alpha": 72.32, "beta": 82.56, "gamma": 77.57}, "sites": [["Yb", "2i", 0.134, 0.2493, 0.0954], ["H", "2i", -0.0541, 0.7541, 0.5501], ["H", "2i", 0.0883, 0.6842, 0.3657], ["H", "2i", 0.1699, 0.0267, 0.5341], ["H", "2i", 0.4552, 0.8402, 0.3092], ["H", "2i", 0.2801, 0.2914, 0.7615], ["H", "2i", 0.4229, 0.2115, 0.4774], ["H", "2i", 0.3771, 0.4019, 0.6052], ["C", "2i", 0.3831, 0.5764, 0.2652], ["C", "2i", 0.5566, 0.6882, 0.3043], ["P", "2i", 0.2887, 0.7207, 0.108], ["P", "2i", 0.4634, 0.6917, 0.7177], ["O", "2i", 0.1618, 0.5541, 0.3472], ["O", "2i", 0.1377, 0.9271, 0.1202], ["O", "2i", 0.1213, 0.1724, 0.5297], ["O", "2i", 0.1175, 0.6027, 0.0674], ["O", "2i", 0.209, 0.7104, 0.7851], ["O", "2i", 0.3491, 0.1986, 0.2543], ["O", "2i", 0.474, 0.2612, 0.9766], ["O", "2i", 0.4153, 0.7802, 0.5741]], "relaxed_in": "r²SCAN+rVV10", "starting_structure": "a measured one from the Crystallography Open Database"}, "ground_state": {"method": "r²SCAN+rVV10", "program": "our DFT code", "energy_above_hull_meV_per_atom": 128, "magnetic_order": "ferromagnetic", "kind_of_order_is_decided_in_this_method": false}, "notes_on_the_results": {"notes": ["The remaining notes are on the crystal's structure and ground state.", "The crystal's relaxation moved far from the starting structure.", "The magnetic order is undecided, since the lowest states are too close to rank with confidence.", "The gap depends on the order: in r²SCAN+rVV10 and on the same k-points, another state, with opposed spins and no net moment, has a gap that is 0.06 eV wider."]}, "run_times": {"this_property": ["Our DFT code, r²SCAN+rVV10 single point with density of states (40 atoms, 90 k-points, 495-point k-mesh for the density of states, spin-polarised): 7.2 min on 16 vCPUs (AMD EPYC)."]}}